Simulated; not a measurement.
{"formula": "NaPbIF2", "space_group": "Cmcm", "property": "relaxed structure and formation energy", "method": {"name": "r²SCAN", "program": "dft", "known_error": "On oxides and halides in our tests, it missed measured formation enthalpies by 0.07 eV per atom and volumes by 1% on average. Its competing phases and elements may have used any of our builds. Put on one zero, their energies agreed within 0.13 meV per atom in nine of ten, but about one magnetic run in fifty ended in another state."}, "notes": ["A learned potential took the relaxation's first steps, and DFT finished it. No distortion of lower symmetry was looked for, except any that an order of spins or orbitals brings, so the crystal may be unstable against one.", "The values with spin–orbit coupling rest on a further run, with no atom moved. All the others leave it out. In our tests on four compounds of Pb, formation energies lay 0.12 eV per atom below measured enthalpies on average without the coupling, and 0.03 below with it.", "The hull is built from a list of measured and predicted phases of these elements, in the same method. Most of those were relaxed by a learned potential and then loosely by DFT, which in a few left the potential's cell as it was.", "Without spin–orbit coupling, which lowers free atoms of Tl, Pb, Bi and Po, the cohesive energy is too high.", "The formation energy is relative to bcc Na, fcc Pb, solid I₂ and F₂ molecules.", "Our list of phases has no other structure of this formula, so none was compared.", "Without spin–orbit coupling, the gap in r²SCAN of a halide of Tl or Pb is typically about 10% too narrow.", "With spin–orbit coupling a gap in r²SCAN is usually too narrow, so it needn't be nearer the real one than the gap without."], "structure": {"cell": {"a": 5.915, "b": 13.029, "c": 5.814}, "sites": [["Na", "4c", 0, 0.0685, 0.25], ["Pb", "4c", 0, 0.3984, 0.25], ["I", "4c", 0, 0.756, 0.25], ["F", "8e", 0.2604, 0, 0]], "relaxed_in": "r²SCAN", "before_relaxation": {"source": "a calculated one from the Open Quantum Materials Database", "space_group": "Cmcm", "cell": {"a": 5.749, "b": 12.483, "c": 5.718}, "sites": [["Na", "4c", 0, 0.0788, 0.25], ["Pb", "4c", 0, 0.3934, 0.25], ["I", "4c", 0, 0.7516, 0.25], ["F", "8e", 0.2533, 0, 0]]}}, "values": {"formation_energy_eV_per_atom": -2.183, "energy_above_hull_meV_per_atom": 0, "cohesive_energy_eV_per_atom": 3.56, "band_gap_eV": 3.23, "gap_is_direct": false, "least_direct_gap_eV": 3.59, "density_g_per_cm3": 5.86, "volume_Å3_per_atom": 22.4, "magnetic_order": "none", "formation_energy_with_spin_orbit_eV_per_atom": -2.11, "band_gap_with_spin_orbit_eV": 2.75, "least_direct_gap_with_spin_orbit_eV": 2.88, "dimensions_of_bonding": 3, "is_polar": false, "nearest_neighbours_Å": {"Na–F": 2.3, "Pb–F": 2.42, "Pb–I": 3.49}, "neighbours": {"Na": "4 F at 2.30 Å, 2 Na at 3.41 Å, 2 Pb at 3.70 Å and 4 I (2 at 3.70 and 2 at 3.84 Å) [1 more I at 4.07 Å]", "Pb": "4 F at 2.42 Å and 4 I (2 at 3.49 and 2 at 3.54 Å) [PbF₄I₄ square antiprism]", "I": "4 Pb (2 at 3.49 and 2 at 3.54 Å) and 4 Na (2 at 3.70 and 2 at 3.84 Å)", "F": "2 Na at 2.30 Å and 2 Pb at 2.42 Å"}, "shortest_distances_of_other_pairs_Å": {"Pb–Pb": 3.93}, "lowest_mixture_of_other_formulas": [{"formula": "PbIF", "space_group": "P4/nmm", "share_of_atoms": 0.6, "formation_energy_eV_per_atom": -1.671, "structure_is_from": "the Materials Project"}, {"formula": "NaF", "space_group": "Fm-3m", "share_of_atoms": 0.4, "formation_energy_eV_per_atom": -2.951, "structure_is_from": "the Materials Project"}], "energy_above_that_mixture_meV_per_atom": 0}, "notes_on_the_results": {"notes": ["Through its 4 I and 4 F, Na shares faces with 5 Pb, edges with 6 Na and 2 Pb, and corners with 4 Na and 4 Pb. Through its 4 I and 4 F, Pb shares faces with 5 Na, edges with 2 Na and 6 Pb, and corners with 4 Na and 4 Pb.", "No moments survive from a start with parallel spins.", "The band gap is indirect, from the zone-boundary point k = (0.5, 0.5, 0.5) to the zone-boundary point k = (0, 1, 0). The least direct gap lies at the zone-boundary point k = (0, 1, 0). Here k is in the reciprocal axes of the conventional cell."]}, "run_times": {"relaxation_and_ground_state": ["The learned potential PET-MAD, first guess at the structure, which DFT may not use (10 atoms): 11 s on 4 vCPUs (AMD EPYC).", "r²SCAN single point, 2 runs (10 atoms): 8 s (36 k-points) and 19 s (48 k-points, spin-polarised) on 4 vCPUs (Intel Xeon).", "r²SCAN relaxation (10 atoms, 48 k-points, 6 steps): 29 s on 4 vCPUs (Intel Xeon).", "r²SCAN relaxation (10 atoms, 200 k-points, 2 steps): 6 s on 16 vCPUs (Intel Xeon).", "r²SCAN single point with band energies, 3 runs (10 atoms, 48 k-points): from 12 s (bands at 11 k-points) to 19 s (bands at 59 k-points) on 4 vCPUs (Intel Xeon), summing to 43 s.", "r²SCAN+SOC single point with band energies, 2 runs (10 atoms, 36 k-points): 7 s (bands at 11 k-points) and 58 s (with a search for the band edges over many further k-points) on 16 vCPUs (Intel Xeon).", "Together these used 26 vCPU-minutes."]}}